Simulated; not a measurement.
{"formula": "C3H4CuN3S", "space_group": "P2_1/c", "property": "band gap under pressure", "method": {"name": "r²SCAN+rVV10, from cells of slightly less and more volume with the shape and atoms relaxed, at 0 K", "program": "dft", "known_error": "In our tests of r²SCAN on nine mostly stiff crystals without moments, the gap's dE/d ln V was on average 1.0 eV from the measured one and its dE/dP 7 meV per GPa, though a soft crystal's error per GPa can be many times that."}, "notes": ["Its molecules, chains or layers are only weakly bound to one another, so the modulus, and any slope per GPa, is rough.", "The remaining notes are on the crystal's structure and ground state.", "r²SCAN+rVV10 puts Cu's and Ag's filled d levels too high, so such a compound's gap is typically 0.6 to 1.1 eV too narrow, and can close."], "caution": "Some of these results are doubtful; see the notes after them.", "structure": {"cell": {"a": 8.563, "b": 5.004, "c": 12.03, "beta": 114.37}, "sites": [["Cu", "4e", 0.0071, -0.0006, 0.342], ["C", "4e", 0.1982, 0.0067, 0.1518], ["C", "4e", 0.2586, 0.1059, 0.9976], ["C", "4e", 0.4225, 0.7205, 0.1227], ["N", "4e", 0.1089, 0.2234, 0.0971], ["N", "4e", 0.1465, 0.218, 0.4983], ["N", "4e", 0.2966, 0.5678, 0.5912], ["H", "4e", 0.311, 0.0941, 0.9302], ["H", "4e", 0.3858, 0.5639, 0.1697], ["H", "4e", 0.424, 0.6402, 0.039], ["H", "4e", 0.4506, 0.2037, 0.8182], ["S", "4e", 0.1903, 0.6735, 0.772]], "relaxed_in": "r²SCAN+rVV10", "starting_structure": "a measured one from the Crystallography Open Database"}, "values": {"gap_slope_with_pressure_meV_per_GPa": -9.4, "gap_slope_with_log_volume_eV": 0.22, "least_direct_gap_slope_with_log_volume_eV": 0.3, "hydrostatic_bulk_modulus_GPa": 23.5}, "ground_state": {"method": "r²SCAN+rVV10", "program": "dft", "energy_above_hull_meV_per_atom": 212, "band_gap_eV": 2.55, "magnetic_order": "none"}, "notes_on_the_results": {"notes": ["With 2% less and more volume (steps of 0.02 in ln V), and the shape and atoms relaxed, the pressure changes by +0.52 and −0.42 GPa, which is a bulk modulus of 23.5 GPa. Each 1% of volume changes a by 0.46%, b by 0.16% and c by 0.17%, and the angles too.", "The r²SCAN+rVV10 gap changes by −5 meV when squeezed and by +3 meV when stretched, so dE/d ln V is 0.22 eV and dE/dP is −9.4 meV per GPa.", "The least direct gap changes by −7 meV when squeezed and by +5 meV when stretched, so its dE/d ln V is 0.30 eV and its dE/dP is −12.8 meV per GPa.", "A slope of under 1 eV in the volume is within the method's error, so even its sign is unsure.", "The remaining notes are on the crystal's structure and ground state.", "Its volume ends 6% smaller than in the measured structure from which it began. The calculation leaves out thermal and zero-point expansion."]}, "run_times": {"this_property": ["r²SCAN+rVV10 relaxation in a fixed cell, 9 runs (48 atoms, 96 k-points): from 18 s (1 step) to 65 s (8 steps) on 16 vCPUs, summing to 6.8 min.", "r²SCAN+rVV10 single point with band energies, 3 runs (48 atoms): from 11 s (24 k-points, bands at 34 k-points) to 15 s (24 k-points, bands at 33 k-points) on 16 vCPUs, summing to 39 s.", "Together these used 2.0 vCPU-hours."]}}